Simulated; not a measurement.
{"formula": "Ca8Ag2Ga", "space_group": "Cm", "property": "orbital make-up of the electronic states", "method": {"name": "r²SCAN, with Löwdin's projections of the states", "program": "our DFT code", "known_error": "In our tests on 61 crystals, our DFT code and VASP agreed within 0.05 eV on a centre and 1 point on a share nine times in ten, but another choice of orbitals often changes a share by 10 to 60% of itself, and typically moves a centre by 0.1 eV, or by 0.3 for an early metal's d and 0.7 for a metal's p."}, "notes": ["Our DFT code projects the states on free atoms' orbitals, made orthogonal by Löwdin's method, and our own script averages over energy, so counts and shares are approximate.", "A shell's centre is the mean energy of the middle 80% of its filled states, over all its element's atoms, and its marks are the means around their 10% and 90% points. Its count includes its share of the bonds, so a formally empty shell has one too.", "Energies are from the Fermi level, and states are counted down to −12 eV, or −17 for Ga 4s and Ga 4p. A shell may have gaps between its marks, so its centre is a mean and needn't be a level. Weight in a distant band can pull a mark far out, and the centre too.", "Densities of states are of both spins, and are converged to about 5%, except beside narrow peaks and in dips. Those at the Fermi level are averaged over about 0.1 eV, so beside a steep edge they take in its tail.", "The rest of the states lies in shells that aren't named, such as most elements' outer s, or in no orbital, as between the atoms. Most metals' empty p shells aren't projected on, so their neighbours' counts and shares take in part of that weight.", "The empty d shell of Ca is projected on for the shares, and not for the counts.", "The d shell of Ca is wide enough to take in part of the neighbours' states, so its weight at the Fermi level can be too high."], "caution": "The crystal's structure or ground state is in some doubt; see the notes after the results.", "structure": {"cell": {"a": 9.1, "b": 13.656, "c": 6.38, "beta": 108.9}, "sites": [["Ca", "2a", 0, 0, 0], ["Ca", "2a", 0.2874, 0, 0.6341], ["Ca", "4b", 0.1359, 0.2869, 0.8095], ["Ca", "4b", 0.3501, 0.3716, 0.4002], ["Ca", "4b", 0.4357, 0.1304, 0.1988], ["Ag", "4b", 0.1518, 0.1866, 0.3285], ["Ga", "2a", 0.6403, 0, 0.9958]], "relaxed_in": "r²SCAN", "starting_structure": "a calculated one from the Alexandria database"}, "values": {"filled_shells": {"Ag 4d": {"electrons_per_atom": 9.9, "centre_eV": -5.09, "lower_mark_eV": -5.2, "upper_mark_eV": -5.0}, "Ga 4s": {"electrons_per_atom": 1.7, "centre_eV": -5.79, "lower_mark_eV": -6.2, "upper_mark_eV": -2.6}, "Ga 4p": {"electrons_per_atom": 3.8, "centre_eV": -1.16, "lower_mark_eV": -2.2, "upper_mark_eV": -0.2}}, "states_at_the_fermi_level_per_eV_per_atom": 0.59, "mean_states_per_eV_per_atom_in_ranges_from_the_fermi_level": {"−1.5 to 0 eV": 0.59, "−0.3 to 0 eV": 0.72, "0 to 0.3 eV": 0.75, "0 to 1.5 eV": 1.06}, "shares_at_the_fermi_level_percent": {"Ca 3d": 54, "Ga 4p": 11, "Ag 4d": 1, "the rest": 34}, "states_at_the_fermi_level_per_eV_per_atom_of_its_element": {"Ca 3d": 0.44, "Ag 4d": 0.018, "Ga 4s": 0.02, "Ga 4p": 0.68}}, "ground_state": {"method": "r²SCAN", "program": "our DFT code", "energy_above_hull_meV_per_atom": 84, "magnetic_order": "ferromagnetic"}, "notes_on_the_results": {"notes": ["Within 1.5 eV of the Fermi level the density of states, per eV and atom and averaged over about 0.1 eV, is highest (1.39) at +1.00 eV. Within 1.5 eV of the Fermi level it is lowest (0.37) at the lower end of that range.", "The remaining notes are on the crystal's structure and ground state.", "DFT often gives a metal weak moments that the real one lacks, so this one's may not be real."]}, "run_times": {"this_property": ["Our DFT code, r²SCAN single point with density of states, 8 runs (11 atoms, 891-point k-mesh for the density of states, spin-polarised): from 2.7 min (150 k-points) to 24 min (576 k-points) on 16 vCPUs, summing to 85 min.", "Of these, the runs added for the analysis of the shells (methods run: r²SCAN) used 6.7 vCPU-hours.", "Of these, the runs added for the analysis of the Fermi level (methods run: r²SCAN) used 16 vCPU-hours.", "A calculation may also rest on runs that weren't added for it."]}}